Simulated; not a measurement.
{"formula": "Ca3Cu2In9", "space_group": "Immm", "property": "optical response and colour of a metal", "method": {"name": "r²SCAN", "program": "dft", "known_error": "In our tests on 21 metals, its reflectance near 633 nm missed the measured one by 4 percentage points in the median, but by 19 to 28 in copper, TiN and AuAl₂, and in an earlier test by 38 in VN."}, "notes": ["The spectrum is that of independent particles, without local fields or spin–orbit coupling. The free electrons' damping isn't calculated, but taken as 0.1 eV. The transitions between bands are smeared by 0.1 eV, and their lifetimes, which would smooth peaks and dips, are left out.", "A reflectance is a flat surface's at normal incidence, and the colour is that of its mirror reflection in daylight. They and ε are means over polarisations. The film is free-standing and has that mean ε, and the sunlight is AM1.5G. The sphere is far smaller than the wavelength, and a value for a range is a mean over photon energy. The dip is the lowest clear local minimum from 390 to 750 nm, and its place is only rough.", "The lowest plasmon is taken as the first energy at which ε₁ rises through zero with an ε₂ under 2, or under 5 if that zero is sharp. The strongest peak of energy loss can lie far higher. Over 8 eV ε₁ often grazes zero, so the plasmon can be many eV wide, and another zero could have counted. Its energy hasn't been tested against measurement."], "values": {"unscreened_plasma_energy_of_free_electrons_eV": 4.34, "least_unscreened_plasma_energy_over_polarisations_eV": 3.74, "polarisation_of_plasmon_and_onset": "along a", "lowest_plasmon_eV": 11.66, "interband_onset_eV": null, "reflectance_percent": {"450 nm": 66, "550 nm": 63, "633 nm": 63, "650 nm": 63}, "permittivity_at_633_nm": {"ε1": -3.6, "ε2": 26}, "dip_in_reflectance": {"wavelength_nm": 600, "reflectance_percent": 62}, "interband_ε2": {"0.5 eV": 51, "0.75 eV": 63, "1 eV": 47, "1.25 eV": 37, "1.5 eV": 32, "2 eV": 25, "3 eV": 14, "5 eV": 4.6}, "plasmonic_quality_−ε1/ε2_at_633_nm": 0.14, "colour_CIELAB": {"L*": 83, "a*": 0, "b*": -3, "C*": 3}, "sunlight_absorbed_by_an_opaque_piece_percent": 34, "daylight_through_a_10_nm_film_percent": 17, "width_of_hyperbolic_range_eV": 0.0, "absorption_of_a_small_sphere_in_water_um2_per_um3": {"400 to 700 nm": 12, "700 to 1350 nm": 4.1}, "mean_interband_ε2_from_800_to_2500_nm": 47}, "structure": {"cell": {"a": 4.604, "b": 10.969, "c": 13.276}, "sites": [["Ca", "2a", 0, 0, 0], ["Ca", "4i", 0, 0, 0.3097], ["Cu", "4h", 0, 0.1961, 0.5], ["In", "2d", 0.5, 0, 0.5], ["In", "8l", 0, 0.2871, 0.1333], ["In", "8l", 0, 0.3689, 0.35]], "relaxed_in": "r²SCAN", "starting_structure": "a calculated one from the Alexandria database"}, "ground_state": {"method": "r²SCAN", "program": "dft", "energy_above_hull_meV_per_atom": 71, "magnetic_order": "none"}, "notes_on_the_results": {"notes": ["The free electrons' plasma energy is 4.34 eV (4.9 along a, 4.3 along b and 3.7 along c). The plasmon is given for light polarised along a, where the crystal conducts best. That polarisation's ε₁ first rises through zero at 1.21 eV, but with an ε₂ of 17 that is too damped to count as a plasmon. The lowest zero that is sharp, or has little loss, is the plasmon at 11.66 eV.", "Up to 8 eV, the mean ε₂ of the transitions between bands has a local peak of 63 at 0.7 eV. For light polarised along a, the ε₂ of the transitions between bands is already over 1 at 0.3 eV, the lowest energy that is looked at, so no onset is given. A clear window, in which it stays under 1 just above the plasmon, is looked for only where the plasmon lies under 5 eV.", "At 633 nm, by axis, ε is 8.2 + 35i along a, −7.4 + 19i along b and −11 + 23i along c. Depending on the polarisation, it reflects 59% along a, 62% along b and 67% along c, a contrast of 7 points by the unrounded values.", "The absorption of a small sphere of it in water has no strong, clear peak between 0.5 and 5 eV, but rises to 103 μm² per μm³ by 5 eV. The sphere's plasmon needs ε₁ near −3.5 and a small ε₂.", "From 1.21 eV to 2.16 eV, ε₁ is negative for one polarisation and positive for another, and that is the widest of several such stretches. But to count as hyperbolic it has to be larger in size than ε₂ in both, and no such range is 0.05 eV wide. Within that stretch it comes nearest at 1.71 eV, where ε is 13 + 21i along a, −14 + 23i along b and −18 + 30i along c."]}, "run_times": {"this_property": ["r²SCAN single point with independent-particle optics (14 atoms, 192 k-points, 204 bands, k·p interpolation between the k-points): 3.4 min on 4 vCPUs (Intel Xeon)."]}}